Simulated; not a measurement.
{"material": "amorphous C₆₇B₂₆Si₇ at 3.052 g/cm³", "family": "covalent amorphous films", "design": {"base": "C", "second": "B", "second_percent": 26, "third": "Si", "third_percent": 7, "fourth": null, "fourth_percent": 0, "packing": 102}, "nominal_atomic_percent": {"B": 26.0, "C": 67.0, "Si": 7.0}, "method": "One cell of this glass, which learned potentials quenched from the melt and DFT then relaxed. One cell's values scatter about the glass's. Springs hindered gas molecules from forming while it was hot, and where there is Si they also hinder any O from bonding to C or H. The density is an input. So fast a quench leaves far more dangling bonds than a real film has, and the composition may really crystallise or unmix. VASP then calculated the cells in r²SCAN+rVV10 at one k-point, without spin. A cell counts as relaxed if no force is over 0.15 eV/Å. A learned potential proposes how the ions follow a strain or a field, and directions in which it slides are pinned. That can leave one cell's modulus a fifth too high. The moduli are Voigt's averages, an upper bound. Neighbours are counted within 0.4 Å of the sum of their covalent radii but not across four-membered rings, and their means are over the atoms other than hydrogen. The mean bond length averages each kind of bond's median, and leaves out bonds to hydrogen. The formation energy is from the elements' crystals and molecules, whose runs had their own cutoff and k-meshes, with no correction. The electrons' responses are plain r²SCAN's. The spectrum is of independent electrons on a finer mesh, with the empty bands raised by HSE06's shift. The index is at 633 nm, from ε∞ in a finite field, with that spectrum's dispersion. A defect's absorption can pull a cell's index below √ε∞.", "check_against_measurements": {"summary": "Against measurements on deposited films, at their measured densities, this method's mean error, and its root-mean-square error in a change, were: Young's modulus 15% high and 31% (9 cases, and 4 with no value); index 31% high and 76% (10 cases, and 7 with no value); dielectric constant κ 4% low and 23% (13 cases, and 1 with no value). Over amorphous materials of all sorts, they were 1% high and 2% for 50 bond lengths, and 1% high and 13% for 53 coordination numbers. The index did no better than predicting no change. No formation energy or thermal conductivity was compared.", "properties": {"Young's modulus": {"bar": "missed, with an error in a change of 31%, against a bar of 22% and 143% for predicting no change", "least_change_taken_as_resolved": "37%"}, "dielectric constant κ": {"bar": "missed, with an error in a change of 23%, against a bar of 15% and 40% for predicting no change", "least_change_taken_as_resolved": "27%"}, "mean bond length": {"bar": "missed, with an error in a change of 2.7% among films, against a bar of 2% and 22% for predicting no change", "least_change_taken_as_resolved": "4%"}, "mean coordination number": {"bar": "missed, with an error in a change of 13% (15% among films), against a bar of 10% and 69% for predicting no change", "least_change_taken_as_resolved": "17%"}}, "failed": {"refractive index": "an error in a change of 76%, against a bar of 3.5% and 18% for predicting no change"}}, "doubts": ["Its gap in r²SCAN is under 0.25 eV on the spectrum's finer mesh, and defect levels often inflate such a cell's ε∞, which here is 11.6."], "atoms_in_the_cell": {"B": 26, "C": 67, "Si": 7}, "density_g_per_cm3": 3.052, "youngs_modulus_gpa": 500.464, "mean_coordination": 4.04, "mean_bond_length_angstrom": 1.639, "formation_energy_ev_per_atom": 0.47, "pressure_gpa": 15.651, "bulk_modulus_gpa": 316.85, "shear_modulus_gpa": 202.33, "electronic_dielectric_constant": 11.634, "hse06_gap_between_levels_at_gamma_ev": 0.862, "failures": [], "structure_from_the_learned_potential": {"cubic_cell_side_angstrom": 8.869, "positions_angstrom": {"B": [[7.257, 2.046, 7.724], [3.068, 0.805, 6.817], [1.539, 4.284, 6.853], [8.413, 1.083, 4.372], [7.301, 3.75, 7.175], [3.273, 8.608, 2.194], [3.693, 2.229, 3.281], [4.957, 7.273, 2.012], [4.427, 7.712, 7.321], [5.07, 3.881, 5.399], [4.549, 8.227, 4.684], [7.895, 2.608, 6.048], [0.013, 0.054, 5.579], [5.915, 3.675, 0.41], [0.752, 6.219, 1.52], [0.021, 6.296, 5.3], [5.896, 6.613, 5.596], [3.323, 5.698, 5.811], [0.712, 7.831, 6.792], [5.543, 0.765, 2.902], [7.328, 7.397, 7.366], [7.725, 7.57, 2.308], [8.799, 3.918, 6.421], [8.84, 3.832, 4.735], [3.819, 5.142, 1.05], [0.947, 8.86, 2.262]], "C": [[2.119, 2.241, 3.386], [8.525, 3.79, 2.176], [3.148, 0.009, 4.682], [5.275, 1.018, 6.369], [7.962, 6.548, 8.49], [8.226, 0.842, 8.157], [0.791, 1.25, 8.364], [4.11, 1.019, 2.334], [6.243, 7.976, 1.709], [5.768, 4.003, 6.815], [1.372, 7.578, 8.21], [1.706, 5.021, 8.25], [7.47, 3.319, 8.814], [3.477, 6.391, 7.229], [2.215, 2.88, 0.573], [8.785, 1.27, 2.891], [8.408, 2.773, 1.112], [4.02, 4.975, 2.639], [5.298, 0.743, 0.061], [5.73, 3.766, 3.967], [5.668, 1.651, 7.681], [2.376, 6.421, 8.307], [7.769, 1.593, 1.787], [7.314, 6.359, 4.989], [2.844, 3.304, 6.61], [2.994, 6.508, 0.868], [6.449, 1.984, 2.445], [3.826, 7.717, 1.046], [0.957, 2.222, 0.839], [7.761, 5.976, 2.255], [2.679, 5.512, 3.252], [3.495, 4.11, 5.504], [5.808, 0.099, 4.256], [4.553, 6.658, 4.499], [3.626, 3.182, 7.968], [2.496, 1.941, 5.976], [4.511, 1.731, 1.069], [7.165, 1.92, 4.905], [3.004, 6.407, 4.497], [5.409, 2.838, 1.655], [3.075, 0.642, 8.373], [0.783, 4.894, 5.484], [2.029, 7.89, 2.877], [2.066, 6.483, 2.222], [2.718, 4.137, 0.139], [2.829, 1.501, 4.545], [3.311, 2.026, 0.12], [5.132, 3.123, 7.88], [0.893, 7.593, 5.264], [1.752, 0.137, 8.348], [4.188, 8.56, 8.684], [5.319, 5.191, 0.448], [6.837, 2.767, 3.708], [2.189, 7.707, 4.447], [1.211, 1.59, 2.351], [4.183, 8.857, 6.189], [0.277, 7.203, 0.361], [6.397, 0.039, 0.706], [8.083, 3.583, 3.484], [4.649, 3.537, 2.911], [8.713, 8.307, 1.291], [7.776, 0.45, 0.676], [8.724, 5.027, 1.633], [6.041, 1.104, 5.257], [8.205, 8.631, 7.007], [4.979, 6.139, 3.097], [5.873, 7.115, 6.992]], "Si": [[2.155, 4.008, 4.155], [7.409, 8.039, 4.192], [8.689, 4.866, 8.586], [0.789, 1.879, 6.543], [6.636, 5.369, 3.567], [5.097, 5.58, 7.576], [6.645, 6.26, 0.854]]}}, "structure_relaxed_by_dft": {"cubic_cell_side_angstrom": 8.869, "positions_angstrom": {"B": [[7.252, 2.011, 7.694], [3.137, 0.841, 6.811], [1.541, 4.298, 6.836], [8.327, 1.072, 4.4], [7.318, 3.76, 7.187], [3.279, 8.588, 2.179], [3.705, 2.225, 3.318], [4.952, 7.294, 2.031], [4.402, 7.705, 7.308], [5.087, 3.894, 5.402], [4.519, 8.207, 4.658], [7.768, 2.585, 6.054], [8.818, 0.041, 5.58], [5.896, 3.673, 0.399], [0.842, 6.159, 1.364], [8.855, 6.277, 5.302], [5.847, 6.611, 5.596], [3.269, 5.681, 5.812], [0.685, 7.812, 6.811], [5.473, 0.825, 2.934], [7.269, 7.406, 7.428], [7.745, 7.578, 2.363], [8.821, 3.8, 6.34], [0.177, 3.759, 4.614], [3.874, 5.154, 1.054], [1.044, 8.839, 2.217]], "C": [[2.107, 2.179, 3.379], [8.614, 3.792, 2.105], [3.152, 8.868, 4.69], [5.234, 1.019, 6.382], [7.945, 6.569, 8.519], [8.233, 0.833, 8.186], [0.794, 1.236, 8.389], [4.054, 1.028, 2.304], [6.268, 7.96, 1.719], [5.786, 4.001, 6.8], [1.389, 7.604, 8.228], [1.682, 5.031, 8.259], [7.479, 3.337, 8.785], [3.466, 6.369, 7.231], [2.217, 2.876, 0.58], [8.679, 1.697, 2.994], [8.445, 2.824, 1.021], [4.031, 4.985, 2.625], [5.306, 0.747, 0.075], [5.753, 3.802, 3.971], [5.663, 1.651, 7.689], [2.388, 6.424, 8.299], [7.724, 1.669, 1.771], [7.305, 6.377, 5.032], [2.853, 3.298, 6.618], [3.015, 6.492, 0.847], [6.398, 2.025, 2.426], [3.835, 7.725, 1.036], [0.957, 2.187, 0.809], [7.743, 5.961, 2.371], [2.689, 5.51, 3.226], [3.522, 4.103, 5.511], [5.752, 0.104, 4.243], [4.54, 6.641, 4.517], [3.637, 3.178, 7.972], [2.524, 1.929, 5.974], [4.499, 1.73, 1.062], [7.092, 1.931, 4.907], [2.974, 6.385, 4.501], [5.38, 2.864, 1.652], [3.085, 0.648, 8.372], [0.764, 4.872, 5.464], [2.039, 7.856, 2.855], [2.08, 6.437, 2.182], [2.69, 4.119, 0.114], [2.857, 1.49, 4.548], [3.329, 2.032, 0.101], [5.142, 3.136, 7.894], [0.895, 7.591, 5.292], [1.77, 0.133, 8.423], [4.211, 8.556, 8.675], [5.341, 5.195, 0.441], [6.821, 2.798, 3.698], [2.182, 7.702, 4.439], [1.157, 1.531, 2.397], [4.135, 8.805, 6.186], [0.273, 7.223, 0.356], [6.407, 0.067, 0.754], [8.293, 3.219, 3.382], [4.646, 3.558, 2.917], [8.736, 8.313, 1.337], [7.795, 0.485, 0.736], [8.713, 5.088, 1.761], [5.964, 1.118, 5.253], [8.196, 8.596, 7.037], [4.956, 6.159, 3.102], [5.868, 7.118, 6.988]], "Si": [[2.296, 3.952, 4.065], [7.382, 8.075, 4.227], [8.679, 4.894, 8.523], [0.821, 1.885, 6.558], [6.561, 5.434, 3.627], [5.114, 5.589, 7.577], [6.666, 6.241, 0.92]]}}, "run_times": ["melt and quenches on learned NEPs in LAMMPS, and an anneal on PET-MAD-S 1.6, 6 runs (100 atoms): 3,994 to 8,562 s each on 4 vCPUs (AMD EPYC, Intel Xeon).", "r²SCAN+rVV10 relaxation in VASP, 6 runs (100 atoms): 240 to 1,024 s each on 16 vCPUs (AMD EPYC, Intel Xeon).", "r²SCAN response to a field in VASP, 2 runs (100 atoms): 946 to 1,347 s each on 16 vCPUs (AMD EPYC).", "r²SCAN+rVV10 force constants in VASP (100 atoms): 928 s on 16 vCPUs (AMD EPYC).", "r²SCAN+rVV10 elastic constants in VASP, 5 runs (100 atoms): 335 to 1,223 s each on 16 vCPUs (AMD EPYC, Intel Xeon).", "HSE06 levels in VASP, 4 runs (100 atoms): 59 to 171 s each on 16 vCPUs (AMD EPYC).", "r²SCAN optical spectrum in VASP, 4 runs (100 atoms): 147 to 346 s each on 16 vCPUs (AMD EPYC, Intel Xeon).", "r²SCAN+rVV10 force constants in VASP, with no result: 562 s on 16 vCPUs (AMD EPYC).", "r²SCAN+rVV10 elastic constants in VASP, with no result: 396 s on 16 vCPUs (AMD EPYC).", "r²SCAN response to a field in VASP, with no result, 2 runs: 125 to 2,790 s each on 16 vCPUs (AMD EPYC)."]}